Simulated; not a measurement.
{"formula": "Sc5WRu6", "space_group": "Cmmm", "property": "surface energy and work function", "of": {"face": "(1 0 0)", "termination": "Sc5WRu6, with Sc5WRu6 at 2.24 Å beneath it as cut"}, "method": {"name": "r²SCAN on a slab", "program": "dft", "known_error": "In our r²SCAN tests, work functions were 0.2 eV too low on average and up to 0.7 (37 faces of 16 crystals), and five elements' mean surface energies within 21% of measurement; compounds' are untested."}, "notes": ["The surface stress is rough: in our test on one face of a metal, it went from 0.8 to 1.9 N/m with the mesh and the thickness.", "The cut breaks 23.4 Sc–Ru (2.73 to 2.80 Å), 9.4 Ru–Ru (3.11 Å), 9.4 Sc–Sc (3.15 to 3.17 Å), 4.7 Sc–W (3.18 Å) and 4.7 W–Ru (2.70 Å) bonds per nm², for the two new faces together.", "The slab is bare and stoichiometric. A learned potential (PET-OMat) chose its cut and starting positions, from which r²SCAN relaxed it. A reconstruction may have been missed, and no other thickness was tried.", "The values leave out spin–orbit coupling."], "values": {"surface_energy_J_per_m2": 2.28, "work_function_eV": 4.08, "tensile_surface_stress_averaged_over_directions_N_per_m": 1.8, "outer_atoms_move_out_from_slab_middle_A": {"Sc": {"least": -0.02, "greatest": 0.22}, "W": -0.24, "Ru": -0.1}}, "structure": {"cell": {"a": 4.487, "b": 13.442, "c": 6.359}, "sites": [["Sc", "2a", 0, 0, 0], ["Sc", "4i", 0, 0.3333, 0], ["Sc", "4j", 0, 0.332, 0.5], ["W", "2d", 0, 0, 0.5], ["Ru", "4l", 0, 0.5, 0.2645], ["Ru", "8n", 0, 0.1601, 0.2567]], "relaxed_in": "r²SCAN", "starting_structure": "a calculated one from the Alexandria database", "slab": {"atoms": 60, "thickness_A": 11.2, "surface_cell": {"a": 6.36, "b": 13.44, "gamma": 90.0}}}, "ground_state": {"method": "r²SCAN", "program": "dft", "energy_above_hull_meV_per_atom": 0, "magnetic_order": "none"}, "run_times": {"this_property": ["The learned potential PET-OMat, first guess at the structure, which DFT may not use (12 atoms): 12 s on 4 vCPUs (AMD EPYC).", "The learned potential PET-OMat, screening and relaxations of candidate slabs, 3 runs (at most 112 atoms): from 26 s (1 face) to 2.6 min (14 faces) on 16 vCPUs, summing to 4.1 min.", "r²SCAN relaxation in a fixed cell, 4 runs (cell with vacuum): from 16 s (24 atoms, 54 k-points, 5 steps) to 2.3 min (48 atoms, 27 k-points, 6 steps) on 16 vCPUs, summing to 4.7 min.", "r²SCAN single point, 8 runs: from 18 s (24 atoms, 117 k-points, cell with vacuum) to 2.2 min (48 atoms, 65 k-points, cell with vacuum) on 16 vCPUs, summing to 11 min.", "Together these used 5.2 vCPU-hours.", "These runs were for 4 cuts of its faces together."]}}